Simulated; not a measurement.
{"formula": "TlYMgCl6", "space_group": "P-31c", "property": "refractive index and optical absorption", "method": {"name": "r²SCAN+rVV10 by independent particles, moved to HSE06's gap, without excitons, local fields, phonons or spin–orbit coupling", "program": "dft", "known_error": "In our tests on 54 crystals with direct gaps over 1.2 eV, it missed the refractive index measured below the gap by 3% on average, while Abbe numbers were about a quarter too high, and absorption near the edge was often only half the measured."}, "notes": ["If p, d or f levels of Tl form a band edge, spin–orbit coupling mixes them, which can brighten a weak or forbidden transition, though not one that parity forbids, and can shrink the spread between polarisations.", "The onsets share the error of HSE06's gap. In our tests on ten halides of Tl or Pb, HSE06 without spin–orbit coupling missed the measured gap by 0.3 eV on average, either way.", "In our tests on five halides of Tl or Pb, HSE06's gap with the coupling was 0.4 to 1.0 eV narrower than the measured one.", "The remaining notes are on the crystal's structure and ground state.", "The gap of a halide in r²SCAN+rVV10 is typically 25 to 35% too narrow, by our tests.", "With spin–orbit coupling a gap in r²SCAN+rVV10 is usually too narrow, so it needn't be nearer the real one than the gap without."], "caution": "Some of these results are doubtful; see the notes after them.", "structure": {"cell": {"a": 6.721, "c": 13.456}, "sites": [["Tl", "2b", 0, 0, 0], ["Y", "2c", "1/3", "2/3", 0.25], ["Mg", "2d", "2/3", "1/3", 0.25], ["Cl", "12i", 0.0146, 0.3828, 0.6408]], "relaxed_in": "r²SCAN+rVV10", "starting_structure": "a calculated one from the Alexandria database"}, "values": {"refractive_index_at_long_wavelengths": 1.76, "electronic_permittivity": 3.11, "refractive_index_at_589_nm": 1.8, "birefringence_at_long_wavelengths": 0.002, "birefringence_at_589_nm": 0.001, "abbe_number": 33, "onset_of_direct_absorption_at_1_per_μm_eV": 5.58, "onset_above_band_gap_eV": 0.22, "onset_of_direct_absorption_at_10_per_μm_eV": 5.73, "direct_absorption_at_589_nm_per_μm": 0, "efficiency_of_an_ideal_solar_cell_0.5_μm_thick_by_direct_absorption_percent": 0.0}, "ground_state": {"method": "r²SCAN+rVV10", "program": "dft", "energy_above_hull_meV_per_atom": 34, "magnetic_order": "none"}, "notes_on_the_results": {"notes": ["Every transition is moved up by 0.68 eV, which makes the least direct gap 5.36 eV, as in HSE06. That is also its band gap.", "The transition across r²SCAN+rVV10's least direct gap, at Γ, is weak: its Kane energy 2|p|²/m is 0.11 eV, as a mean over polarisations (0.00 across c and 0.34 along c). The first transition at that point whose mean Kane energy is 1 eV or more lies 0.75 eV higher.", "Some polarisation reaches 1 per μm at 5.57 eV, and at 5.67 eV all of them do, a spread of 0.10 eV. By axis, it is first reached at 5.57 eV across c and 5.67 eV along c.", "Up to 12 eV, the mean ε₂, smoothed by 0.1 eV, has peaks of 2.1 at 5.9 eV, 6.0 at 6.9 eV and 3.6 at 10.8 eV.", "Spin–orbit coupling, which is left out, narrows the least direct gap by 0.27 eV, and may move the onsets by as much."]}, "run_times": {"this_property": ["HSE06 single point with band energies (18 atoms, 12 k-points, bands at 4 k-points): 38 s on 16 vCPUs (Intel Xeon).", "r²SCAN+rVV10 single point with independent-particle optics (18 atoms, 48 k-points, 179 bands, k·p interpolation between the k-points): 1.8 min on 4 vCPUs (Intel Xeon).", "r²SCAN+rVV10 single point with independent-particle optics (18 atoms, 48 k-points, 1 k-point for the optics, 61 empty bands): 66 s on 4 vCPUs (Intel Xeon).", "Together these used 22 vCPU-minutes."]}}